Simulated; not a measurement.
{"formula": "Y2Ni4Ge3Si", "space_group": "P-4m2", "property": "optical response and colour of a metal", "method": {"name": "r²SCAN", "program": "dft", "known_error": "In our tests on 21 metals, its reflectance near 633 nm missed the measured one by 4 percentage points in the median, but by 19 to 28 in copper, TiN and AuAl₂, and in an earlier test by 38 in VN."}, "notes": ["The spectrum is that of independent particles, without local fields or spin–orbit coupling. The free electrons' damping isn't calculated, but taken as 0.1 eV. The transitions between bands are smeared by 0.1 eV, and their lifetimes, which would smooth peaks and dips, are left out.", "A reflectance is a flat surface's at normal incidence, and the colour is that of its mirror reflection in daylight. They and ε are means over polarisations. The film is free-standing and has that mean ε, and the sunlight is AM1.5G. The sphere is far smaller than the wavelength, and a value for a range is a mean over photon energy.", "The lowest plasmon is taken as the first energy at which ε₁ rises through zero with an ε₂ under 2, or under 5 if that zero is sharp. The strongest peak of energy loss can lie far higher. Over 8 eV ε₁ often grazes zero, so the plasmon can be many eV wide, and another zero could have counted. Its energy hasn't been tested against measurement."], "structure": {"cell": {"a": 4.009, "c": 9.614}, "sites": [["Y", "2g", 0, 0.5, 0.2516], ["Ni", "1a", 0, 0, 0], ["Ni", "1b", 0.5, 0.5, 0], ["Ni", "2g", 0, 0.5, 0.6225], ["Ge", "1c", 0.5, 0.5, 0.5], ["Ge", "2g", 0, 0.5, 0.8677], ["Si", "1d", 0, 0, 0.5]], "relaxed_in": "r²SCAN", "starting_structure": "a calculated one from the Alexandria database"}, "values": {"unscreened_plasma_energy_of_free_electrons_eV": 4.81, "least_unscreened_plasma_energy_over_polarisations_eV": 3.99, "polarisation_of_plasmon_and_onset": "across c", "lowest_plasmon_eV": 16.79, "interband_onset_eV": null, "reflectance_percent": {"450 nm": 41, "550 nm": 41, "633 nm": 54, "650 nm": 55}, "permittivity_at_633_nm": {"ε1": -3.8, "ε2": 13}, "interband_ε2": {"0.5 eV": 51, "0.75 eV": 36, "1 eV": 25, "1.25 eV": 19, "1.5 eV": 16, "2 eV": 12, "3 eV": 9.6, "5 eV": 9.6}, "plasmonic_quality_−ε1/ε2_at_633_nm": 0.3, "colour_CIELAB": {"L*": 72, "a*": 6, "b*": 3, "C*": 7}, "sunlight_absorbed_by_an_opaque_piece_percent": 42, "daylight_through_a_10_nm_film_percent": 38, "width_of_hyperbolic_range_eV": 0.0, "absorption_of_a_small_sphere_in_water_um2_per_um3": {"400 to 700 nm": 21, "700 to 1350 nm": 6.9}, "mean_interband_ε2_from_800_to_2500_nm": 28}, "ground_state": {"method": "r²SCAN", "program": "dft", "energy_above_hull_meV_per_atom": 7, "magnetic_order": "none"}, "notes_on_the_results": {"notes": ["The free electrons' plasma energy is 4.81 eV (5.2 across c and 4.0 along c). The plasmon is given for light polarised across c, where the crystal conducts best. That polarisation's ε₁ first rises through zero at 2.21 eV, but with an ε₂ of 11 that is too damped to count as a plasmon. The lowest zero that is sharp, or has little loss, is the plasmon at 16.79 eV.", "For light polarised across c, the ε₂ of the transitions between bands is already over 1 at 0.3 eV, the lowest energy that is looked at, so no onset is given. A clear window, in which it stays under 1 just above the plasmon, is looked for only where the plasmon lies under 5 eV.", "Between 0.5 and 5 eV, a small sphere of it in water absorbs with its most prominent peak at 2.12 eV, where its cross-section for each volume is 22 μm² per μm³ and ε is −0.80 + 7.4i for the polarisation that absorbs most. By 5 eV that cross-section has risen further, to 45. The sphere's plasmon needs ε₁ near −3.5 and a small ε₂.", "From 4.55 eV to 5.41 eV, ε₁ is negative for one polarisation and positive for another, and that is the widest of several such stretches. But to count as hyperbolic it has to be larger in size than ε₂ in both, and no such range is 0.05 eV wide. Within that stretch it comes nearest at 4.72 eV, where ε is 2.7 + 8.2i across c and −0.79 + 9.1i along c."]}, "run_times": {"this_property": ["r²SCAN single point with independent-particle optics (10 atoms, 384 k-points, 192-point k-mesh for the optics, 151 bands, k·p interpolation between the k-points): 60 s on 4 vCPUs (AMD EPYC)."]}}